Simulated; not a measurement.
{"formula": "RbK2AlSb2", "space_group": "Ibam", "property": "band gap", "method": {"name": "HSE06, without phonons or spin–orbit coupling, but for the values that name the coupling", "program": "dft", "known_error": "In our tests on 150 semiconductors to which it gave 1 to 4 eV, HSE06 missed the measured gap by 0.3 eV on average, and was up to about 1 eV too narrow in ionic ones."}, "notes": ["HSE06's band edges were sought on its k-mesh, at points where the ground state's bands lie at or near their edges, and where its own levels pointed to a narrower gap. So a place that symmetry doesn't fix is usually taken from those bands, and is only rough.", "The change that spin–orbit coupling makes to the gap is from HSE06 made self-consistent with it.", "Coordinates of k are in the reciprocal axes of the conventional cell."], "structure": {"cell": {"a": 8.91, "b": 14.477, "c": 7.158}, "sites": [["Rb", "4a", 0, 0, 0.25], ["K", "8j", 0.1825, 0.3215, 0], ["Al", "4b", 0.5, 0, 0.25], ["Sb", "8j", 0.1775, 0.5938, 0]], "relaxed_in": "r²SCAN+rVV10", "starting_structure": "a calculated one from the Open Quantum Materials Database"}, "values": {"band_gap_eV": 1.32, "gap_type": "indirect, but nearly direct", "valence_top_at": "near k = (0, 0.5, 0)", "conduction_bottom_at": "Γ", "least_direct_gap_eV": 1.33, "least_direct_gap_at": "Γ", "band_gap_with_spin_orbit_eV": 1.31, "least_direct_gap_with_spin_orbit_eV": 1.33}, "ground_state": {"method": "r²SCAN+rVV10", "program": "dft", "energy_above_hull_meV_per_atom": 19, "band_gap_eV": 1.03, "band_gap_with_spin_orbit_eV": 1.02, "magnetic_order": "none"}, "notes_on_the_results": {"notes": ["At their nearest, the two edges' k-points lie 0.22 Å⁻¹ apart."]}, "run_times": {"this_property": ["HSE06 single point with band energies, 2 runs (12 atoms): 10 s (12 k-points, bands at 1 k-point) and 42 s (32 k-points, bands at 5 k-points) on 16 vCPUs (Intel Xeon).", "HSE06+SOC single point with band energies (12 atoms, 12 k-points, bands at 1 k-point): 50 s on 32 vCPUs (Intel Xeon).", "Together these used 41 vCPU-minutes."]}}